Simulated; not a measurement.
{"series": "Ions by the loss of Me from Mo(NtBu)ₙMe, in the gas", "what_changes": "the number of NtBu ligands, n", "about": "These values are gathered from the members' own records, and the series may have further members that aren't given here. A pair of members is compared in the methods that have both. The methods disagree on it if two put it in opposite orders, each by more than any stated margin, and it's otherwise too close to tell if one is within that margin. Signs are counted likewise. A percentage is null where the mean size is within the margin. Agreement between methods doesn't show that they're right.", "quantities": [{"quantity": "the threshold at 0 K of dissociative attachment, with the electron on what is lost, in eV", "methods_and_checks": ["A threshold is the least energy that an electron has to bring for the parts at rest, with no barrier or resonance calculated, and a negative one means that the step gives out energy. Single points in PySCF, in a triple-zeta basis with diffuse functions (quadruple zeta for CCSD(T)), on ωB97X-D3(BJ) structures, with a shared spin–orbit shift and, unless the value is vertical, zero-point energy. A member may never have been made. Each ion has the lowest form that any start reached. Other isomers weren't searched for, and may lie lower. Thresholds of attachment aren't checked against measurements."], "members": [{"member": "e⁻ + MoMe → Mo + CH3⁻", "ωB97M-V": 2.02, "PBE0-D3(BJ)": 2.12, "r²SCAN-D4": 2.07, "B2GP-PLYP-D3(BJ)": 2.15, "CCSD(T)": 1.98}, {"member": "e⁻ + Mo(NtBu)Me → Mo(NtBu) + CH3⁻", "note": "The methods disagree on the spin of Mo(NtBu): the quintet is lower in PBE0-D3(BJ) and r²SCAN-D4, by up to 0.35 eV. The relaxed Mo(NtBu) is taken as the triplet in every method. In the reference determinant of CCSD(T), Mo(NtBu) is a mixture of spins (⟨S²⟩ is 2.23, against 2.00 for a pure triplet), which makes CCSD(T) and B2GP-PLYP-D3(BJ) less sure.", "ωB97M-V": 2.8, "PBE0-D3(BJ)": 3.16, "r²SCAN-D4": 3.26, "B2GP-PLYP-D3(BJ)": 2.88, "CCSD(T)": 2.7}, {"member": "e⁻ + Mo(NtBu)2Me → Mo(NtBu)2 + CH3⁻", "note": "The methods disagree on the spin of Mo(NtBu)2: the singlet is lower in B2GP-PLYP-D3(BJ), by up to 0.08 eV. The relaxed Mo(NtBu)2 is taken as the triplet in every method.", "ωB97M-V": 2.9, "PBE0-D3(BJ)": 2.98, "r²SCAN-D4": 2.94, "B2GP-PLYP-D3(BJ)": 3.1}], "agreement": {"margin": 0.05, "all methods": {"on_each_member's_sign": {"agree": 3, "disagree": 0}, "on_each_pair's_order": {"agree": 2, "disagree": 1}}, "PBE0-D3(BJ) against ωB97M-V": {"on_each_member's_sign": {"agree": 3, "disagree": 0}, "on_each_pair's_order": {"agree": 2, "disagree": 1}, "mean_difference": 0.18, "mean_absolute_difference_as_percent_of_the_mean_size": 7.0, "mean_absolute_difference_in_changes_between_members_as_percent_of_their_mean_size": 31.8}, "r²SCAN-D4 against ωB97M-V": {"on_each_member's_sign": {"agree": 3, "disagree": 0}, "on_each_pair's_order": {"agree": 2, "disagree": 1}, "mean_difference": 0.183, "mean_absolute_difference_as_percent_of_the_mean_size": 7.1, "mean_absolute_difference_in_changes_between_members_as_percent_of_their_mean_size": 47.7}, "B2GP-PLYP-D3(BJ) against ωB97M-V": {"on_each_member's_sign": {"agree": 3, "disagree": 0}, "on_each_pair's_order": {"agree": 3, "disagree": 0}, "mean_difference": 0.137, "mean_absolute_difference_as_percent_of_the_mean_size": 5.3, "mean_absolute_difference_in_changes_between_members_as_percent_of_their_mean_size": 13.6}, "CCSD(T) against ωB97M-V": {"on_each_member's_sign": {"agree": 2, "disagree": 0}, "on_each_pair's_order": {"agree": 1, "disagree": 0}, "mean_difference": -0.07, "mean_absolute_difference_as_percent_of_the_mean_size": 2.9, "mean_absolute_difference_in_changes_between_members_as_percent_of_their_mean_size": 7.7}}}, {"quantity": "the threshold at 0 K of dissociative ionisation, in eV", "methods_and_checks": ["A threshold is the least energy that an electron has to bring for the parts at rest, with no barrier or resonance calculated, and a negative one means that the step gives out energy. Single points in PySCF, in a triple-zeta basis with diffuse functions (quadruple zeta for CCSD(T)), on ωB97X-D3(BJ) structures, with a shared spin–orbit shift and, unless the value is vertical, zero-point energy. A member may never have been made. Each ion has the lowest form that any start reached. Other isomers weren't searched for, and may lie lower. The check that follows covers only the members that are marked as within it. On 16 measured thresholds of dissociative ionisation (of halomethanes, three hydrides and three carbonyls), ωB97M-V is off by a mean of 0.25 eV (2.1%), which passes the limit of 3% that was set beforehand, as do its trends."], "members": [{"member": "e⁻ + MoMe → Mo⁺ + CH3 + 2 e⁻", "ωB97M-V": 8.99, "PBE0-D3(BJ)": 9.24, "r²SCAN-D4": 9.42, "B2GP-PLYP-D3(BJ)": 9.07, "CCSD(T)": 9.12}, {"member": "e⁻ + Mo(NtBu)Me → Mo(NtBu)⁺ + CH3 + 2 e⁻", "note": "In the reference determinant of B2GP-PLYP-D3(BJ), Mo(NtBu)⁺ is a mixture of spins (⟨S²⟩ is 4.16, against 3.75 for a pure quartet), which makes B2GP-PLYP-D3(BJ) less sure.", "ωB97M-V": 8.84, "PBE0-D3(BJ)": 8.75, "r²SCAN-D4": 8.64, "B2GP-PLYP-D3(BJ)": 8.83, "CCSD(T)": 8.79}, {"member": "e⁻ + Mo(NtBu)2Me → Mo(NtBu)2⁺ + CH3 + 2 e⁻", "note": "In the reference determinant of B2GP-PLYP-D3(BJ), Mo(NtBu)2⁺ is a mixture of spins (⟨S²⟩ is 1.30, against 0.75 for a pure doublet), which makes B2GP-PLYP-D3(BJ) less sure.", "ωB97M-V": 9.21, "PBE0-D3(BJ)": 9.05, "r²SCAN-D4": 8.94, "B2GP-PLYP-D3(BJ)": 9.51}], "agreement": {"margin": 0.05, "all methods": {"on_each_member's_sign": {"agree": 3, "disagree": 0}, "on_each_pair's_order": {"agree": 2, "disagree": 1}}, "PBE0-D3(BJ) against ωB97M-V": {"on_each_member's_sign": {"agree": 3, "disagree": 0}, "on_each_pair's_order": {"agree": 2, "disagree": 1}, "mean_difference": 0.0, "mean_absolute_difference_as_percent_of_the_mean_size": 1.8, "mean_absolute_difference_in_changes_between_members_as_percent_of_their_mean_size": 110.8}, "r²SCAN-D4 against ωB97M-V": {"on_each_member's_sign": {"agree": 3, "disagree": 0}, "on_each_pair's_order": {"agree": 2, "disagree": 1}, "mean_difference": -0.0133, "mean_absolute_difference_as_percent_of_the_mean_size": 3.3, "mean_absolute_difference_in_changes_between_members_as_percent_of_their_mean_size": 189.2}, "B2GP-PLYP-D3(BJ) against ωB97M-V": {"on_each_member's_sign": {"agree": 3, "disagree": 0}, "on_each_pair's_order": {"agree": 3, "disagree": 0}, "mean_difference": 0.123, "mean_absolute_difference_as_percent_of_the_mean_size": 1.4, "mean_absolute_difference_in_changes_between_members_as_percent_of_their_mean_size": 83.8}, "CCSD(T) against ωB97M-V": {"on_each_member's_sign": {"agree": 2, "disagree": 0}, "on_each_pair's_order": {"agree": 1, "disagree": 0}, "mean_difference": 0.04, "mean_absolute_difference_as_percent_of_the_mean_size": 1.0, "mean_absolute_difference_in_changes_between_members_as_percent_of_their_mean_size": 120.0}}}, {"quantity": "the threshold at 0 K of dissociative attachment, with the electron on what remains, in eV", "methods_and_checks": ["A threshold is the least energy that an electron has to bring for the parts at rest, with no barrier or resonance calculated, and a negative one means that the step gives out energy. Single points in PySCF, in a triple-zeta basis with diffuse functions (quadruple zeta for CCSD(T)), on ωB97X-D3(BJ) structures, with a shared spin–orbit shift and, unless the value is vertical, zero-point energy. A member may never have been made. Each ion has the lowest form that any start reached. Other isomers weren't searched for, and may lie lower. Thresholds of attachment aren't checked against measurements."], "members": [{"member": "e⁻ + MoMe → Mo⁻ + CH3", "ωB97M-V": 1.46, "PBE0-D3(BJ)": 1.7, "r²SCAN-D4": 1.62, "B2GP-PLYP-D3(BJ)": 1.53, "CCSD(T)": 1.33}, {"member": "e⁻ + Mo(NtBu)Me → Mo(NtBu)⁻ + CH3", "note": "In the reference determinant of B2GP-PLYP-D3(BJ), Mo(NtBu)⁻ is a mixture of spins (⟨S²⟩ is 4.26, against 3.75 for a pure quartet), which makes B2GP-PLYP-D3(BJ) less sure.", "ωB97M-V": 2.06, "PBE0-D3(BJ)": 2.23, "r²SCAN-D4": 2.11, "B2GP-PLYP-D3(BJ)": 2.21, "CCSD(T)": 1.98}, {"member": "e⁻ + Mo(NtBu)2Me → Mo(NtBu)2⁻ + CH3", "ωB97M-V": 1.56, "PBE0-D3(BJ)": 1.6, "r²SCAN-D4": 1.55, "B2GP-PLYP-D3(BJ)": 1.95}], "agreement": {"margin": 0.05, "all methods": {"on_each_member's_sign": {"agree": 3, "disagree": 0}, "on_each_pair's_order": {"agree": 2, "disagree": 1}}, "PBE0-D3(BJ) against ωB97M-V": {"on_each_member's_sign": {"agree": 3, "disagree": 0}, "on_each_pair's_order": {"agree": 2, "disagree": 1}, "mean_difference": 0.15, "mean_absolute_difference_as_percent_of_the_mean_size": 8.9, "mean_absolute_difference_in_changes_between_members_as_percent_of_their_mean_size": 33.3}, "r²SCAN-D4 against ωB97M-V": {"on_each_member's_sign": {"agree": 3, "disagree": 0}, "on_each_pair's_order": {"agree": 2, "disagree": 1}, "mean_difference": 0.0667, "mean_absolute_difference_as_percent_of_the_mean_size": 4.3, "mean_absolute_difference_in_changes_between_members_as_percent_of_their_mean_size": 28.3}, "B2GP-PLYP-D3(BJ) against ωB97M-V": {"on_each_member's_sign": {"agree": 3, "disagree": 0}, "on_each_pair's_order": {"agree": 3, "disagree": 0}, "mean_difference": 0.203, "mean_absolute_difference_as_percent_of_the_mean_size": 12.0, "mean_absolute_difference_in_changes_between_members_as_percent_of_their_mean_size": 53.3}, "CCSD(T) against ωB97M-V": {"on_each_member's_sign": {"agree": 2, "disagree": 0}, "on_each_pair's_order": {"agree": 1, "disagree": 0}, "mean_difference": -0.105, "mean_absolute_difference_as_percent_of_the_mean_size": 6.0, "mean_absolute_difference_in_changes_between_members_as_percent_of_their_mean_size": 8.3}}}]}